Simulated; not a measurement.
{"formula": "Rb3(B12H12)Cl", "space_group": "R-3m", "property": "spin–orbit splittings at the band edges", "method": {"name": "r²SCAN with spin–orbit coupling", "program": "dft", "known_error": "In our tests on 11 semiconductors with no atom heavier than tellurium, r²SCAN's split-off energies were typically 5% under the measured ones (in Carrier and Wei, arXiv:cond-mat/0403409), while its gaps are usually too narrow, and its spin splittings have had only one test against measurement (Sakano et al., arXiv:1205.3005)."}, "notes": ["The bands, and so the gap, were made self-consistent with spin–orbit coupling, with no atom moved.", "The crystal has an inversion, which with time reversal keeps every level twofold, so no band's spins are split.", "Coordinates of k are in the reciprocal axes of the conventional cell.", "The remaining notes are on the crystal's structure and ground state.", "The gap in r²SCAN is typically 20 to 30% too narrow, by our tests."], "values": {"r²SCAN_gap_without_the_coupling_eV": 5.65, "r²SCAN_gap_with_the_coupling_eV": 5.64, "valence_top_at": "zone-boundary point k = (0.5, 0, 0.5)", "conduction_bottom_at": "Γ", "valence_spin_splitting_meV": 0, "valence_spin_splitting_coefficient_α_eV_Å": 0, "conduction_spin_splitting_meV": 0, "conduction_spin_splitting_coefficient_α_eV_Å": 0}, "structure": {"cell": {"a": 10.07, "c": 11.329}, "sites": [["Rb", "9d", 0.5, 0, 0.5], ["B", "18h", 0.0586, 0.9414, 0.3817], ["B", "18h", 0.095, 0.905, 0.5282], ["H", "18h", 0.1, 0.9, 0.2979], ["H", "18h", 0.1623, 0.8377, 0.5498], ["Cl", "3a", 0, 0, 0]], "relaxed_in": "r²SCAN", "starting_structure": "a calculated one from the Materials Project"}, "ground_state": {"method": "r²SCAN", "program": "dft", "energy_above_hull_meV_per_atom": 0, "magnetic_order": "none"}, "notes_on_the_results": {"notes": ["Without the coupling, neither edge is a threefold level that lies clear of the other bands, so no split-off energy is given."]}, "run_times": {"this_property": ["r²SCAN+SOC single point with band energies (28 atoms, 32 k-points, with a search for the band edges over many further k-points): 9 s on 16 vCPUs (AMD EPYC)."]}}